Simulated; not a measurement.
{"formula": "Ca4MgN", "space_group": "Cmcm", "property": "plasma frequency and Fermi velocity", "method": {"name": "r²SCAN+rVV10", "program": "The DFT code and BoltzTraP2 26.3.1", "known_error": "In our tests on 28 metals, its plasma frequencies missed the measured ones by 13% in the median and were mostly too high, most of all in the magnets Fe and FeSn, at 1.7 and 2.6 times the measured."}, "notes": ["BoltzTraP2 interpolated the bands from 302 irreducible k-points. The sums over the Fermi surface are at 300 K, without spin–orbit coupling. The plasma frequency is Drude's, unscreened. All electrons are taken to have one mean free path λ, which isn't calculated. Correlations that make electrons heavier are left out.", "These are the figures of the magnetic order that is given, and can change much with that order.", "The remaining notes are on the crystal's structure and ground state.", "r²SCAN+rVV10 can give a metal moments that are too large, or that the real one lacks, and can choose the wrong order."], "caution": "The crystal's structure or ground state is in some doubt; see the notes after the results.", "values": {"plasma_frequency_eV": 2.39, "rms_fermi_velocity_1e5_m_per_s": 3.9, "resistivity_times_mean_free_path_1e-16_ohm_m2": 36.6, "lowest_plasma_frequency_eV": 1.92, "highest_plasma_frequency_eV": 3.12, "resistivity_times_mean_free_path_along_best_axis_1e-16_ohm_m2": 22.7, "resistivity_times_mean_free_path_along_worst_axis_1e-16_ohm_m2": 55.4, "spin_polarisation_of_current_percent": -31}, "structure": {"cell": {"a": 5.062, "b": 18.574, "c": 7.185}, "sites": [["Ca", "4a", 0, 0, 0], ["Ca", "4c", 0, 0.4142, 0.25], ["Ca", "8f", 0, 0.1808, 0.5188], ["Mg", "4c", 0, 0.6141, 0.25], ["N", "4c", 0, 0.907, 0.25]], "relaxed_in": "r²SCAN+rVV10", "starting_structure": "a calculated one from the Alexandria database"}, "ground_state": {"method": "r²SCAN+rVV10", "program": "dft", "energy_above_hull_meV_per_atom": 37, "magnetic_order": "ferromagnetic", "kind_of_order_is_decided_in_this_method": false}, "notes_on_the_results": {"notes": ["The plasma frequency is 3.12 eV along a, 1.93 along b and 1.92 along c, with a root mean square of 2.39.", "The resistivity times λ is 22.7 × 10⁻¹⁶ Ω m² along a, 50.5 along c and 55.4 along b, with a harmonic mean of 36.6.", "The mean plasma frequency is 1.40 eV for the majority spin and 1.94 eV for the minority spin, which add in squares. In these sums the two spins have 0.10 and 0.31 states per eV and atom, with root-mean-square velocities of 4.59 and 3.64 × 10⁵ m/s. With one relaxation time, the current's spin polarisation is 31%, in favour of the minority spin.", "The remaining notes are on the crystal's structure and ground state.", "The magnetic order is undecided, since no order with opposed spins was tried."]}, "run_times": {"this_property": ["r²SCAN+rVV10 single point with band energies, 5 runs (12 atoms, 320 k-points, spin-polarised): from 45 s (bands at 50 k-points) to 66 s (bands at 136 k-points) on 16 vCPUs (AMD EPYC), summing to 4.9 min.", "BoltzTraP2, band interpolation and Boltzmann transport, 3 runs (12 atoms, 13 bands): from 3 s (302 irreducible k-points) to 4 s (136 irreducible k-points) on 4 vCPUs (Intel Xeon), summing to 11 s.", "Together these used 79 vCPU-minutes."]}}